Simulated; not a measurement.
{"formula": "Ag3Cr2O8", "space_group": "Cmce", "property": "orbital make-up of the electronic states", "method": {"name": "r²SCAN, with Löwdin's projections of the states", "program": "our DFT code", "known_error": "In our tests on 61 crystals, our DFT code and VASP agreed within 0.05 eV on a centre and 1 point on a share nine times in ten, but another choice of orbitals often changes a share by 10 to 60% of itself, and typically moves a centre by 0.1 eV, or by 0.3 for an early metal's d and 0.7 for a metal's p."}, "notes": ["Our DFT code projects the states on free atoms' orbitals, made orthogonal by Löwdin's method, and our own script averages over energy, so counts and shares are approximate.", "A shell's centre is the mean energy of the middle 80% of its filled states, over all its element's atoms, and its marks are the means around their 10% and 90% points. Its count includes its share of the bonds, so a formally empty shell has one too.", "What a shell has below the lowest energy that is counted, as in the 2s bands of N, O and F, is left out, so its count can be short.", "Energies are from the Fermi level, and states are counted down to −12 eV. A shell may have gaps between its marks, so its centre is a mean and needn't be a level. Weight in a distant band can pull a mark far out, and the centre too.", "Densities of states are of both spins, and are converged to about 5%, except beside narrow peaks and in dips. Those at the Fermi level are averaged over about 0.1 eV, so beside a steep edge they take in its tail.", "The rest of the states lies in shells that aren't named, such as most elements' outer s, or in no orbital, as between the atoms. Most metals' empty p shells aren't projected on, so their neighbours' counts and shares take in part of that weight.", "The remaining notes are on the crystal's structure and ground state.", "Without a U, r²SCAN can turn an insulating oxide or halide with moments into a metal.", "r²SCAN can give a metal moments that are too large, or that the real one lacks, and can choose the wrong order."], "caution": "The crystal's structure or ground state is in some doubt; see the notes after the results.", "values": {"filled_shells": {"Ag 4d": {"electrons_per_atom": 9.6, "centre_eV": -2.29, "lower_mark_eV": -4.6, "upper_mark_eV": -0.7}, "Cr 3d": {"electrons_per_atom": 3.9, "centre_eV": -4.44, "lower_mark_eV": -5.6, "upper_mark_eV": -1.6}, "O 2p": {"electrons_per_atom": 4.7, "centre_eV": -3.38, "lower_mark_eV": -5.4, "upper_mark_eV": -0.9}}, "states_at_the_fermi_level_per_eV_per_atom": 0.29, "mean_states_per_eV_per_atom_in_ranges_from_the_fermi_level": {"−1.5 to 0 eV": 0.82, "−0.3 to 0 eV": 0.69, "0 to 0.3 eV": 0.19, "0 to 1.5 eV": 0.052}, "shares_at_the_fermi_level_percent": {"Ag 4d": 46, "O 2p": 45, "Cr 3d": 4, "the rest": 4}, "states_at_the_fermi_level_per_eV_per_atom_of_its_element": {"Ag 4d": 0.58, "Cr 3d": 0.082, "O 2p": 0.21}}, "structure": {"cell": {"a": 6.709, "b": 12.321, "c": 8.462}, "sites": [["Ag", "4a", 0, 0, 0], ["Ag", "8e", 0.25, 0.1289, 0.25], ["Cr", "8f", 0, 0.1288, 0.614], ["O", "8f", 0, 0.0222, 0.7357], ["O", "8f", 0, 0.2423, 0.7163], ["O", "16g", 0.203, 0.1238, 0.5038]], "relaxed_in": "r²SCAN", "starting_structure": "a calculated one from the Alexandria database"}, "ground_state": {"method": "r²SCAN", "program": "our DFT code", "energy_above_hull_meV_per_atom": 23, "magnetic_order": "ferromagnetic", "kind_of_order_is_decided_in_this_method": false}, "notes_on_the_results": {"notes": ["Within 1.5 eV of the Fermi level the density of states, per eV and atom and averaged over about 0.1 eV, is highest (1.18) at the lower end of that range. Unaveraged, it is under 0.002, as in a gap or a very light band, from about +0.54 to +1.69 eV.", "The remaining notes are on the crystal's structure and ground state.", "The magnetic order is undecided, since the lowest states are too close to rank with confidence.", "The ground state's Fermi level lies about 0.5 eV below a gap of about 1.2 eV, with 2 holes between them for every 26 atoms."]}, "run_times": {"this_property": ["Our DFT code, r²SCAN single point with density of states (26 atoms, 180 k-points, 968-point k-mesh for the density of states, spin-polarised): 2.5 min on 16 vCPUs (AMD EPYC)."]}}